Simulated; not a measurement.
{"material": "amorphous Zr₀.₈Ta₀.₂O₂.₁ on monolayer WS₂", "family": "amorphous insulators on monolayer channels", "design": {"channel": "WS2", "host": "Zr", "guest": "Ta", "share": 0.2, "nitrogen": 0}, "what": "one cell of amorphous Zr₀.₈Ta₀.₂O₂.₁", "formula": "Ta6Zr24O63", "method": "Quenched from the melt with the learned potential PET-MAD, which also gave the vibrations, and relaxed with its cell in r²SCAN (our DFT code). The gap with vibrations is from one snapshot, so its difference from the gap at rest is noisy. A gap is at Γ. It passes over one filled level for every 20 anions, and up to as many empty ones that are spread over fewer than ten atoms. The optical permittivity is from r²SCAN in VASP.", "check_against_measurements": {"summary": "This method failed its check, against 20 barriers for holes by photoemission on MoS₂ and WS₂ of one or more layers. A change of insulator was 1.31 eV off (root mean square), where 0.5 was allowed and predicting no change gives 1.28. The values were 1.0 eV off, and the worst, one each of TiO₂ and ZnO, 2.5 eV. Three changes of channel on silica were 0.95 eV off, against 0.57. Six conduction edges by internal photoemission were from 0.4 eV too low to 1.4 eV too high. These figures are from before hydrogen was tethered to the anions in the melt. The channel's gap, which the barrier for electrons subtracts, is unchecked, as are the density, the permittivity and the bonds.", "properties": {}}, "caveats": ["By our own rule, a cell is partly crystallised if its cations' strongest Bragg peak is over half a perfect crystal's. Glassy ones have 0.15 to 0.4 of it, and some lie between.", "The hybrid's gaps of these glasses can miss those of real films by about 2 eV either way. Silica's is 9.9 eV against a measured 8.9 (Afanas'ev and Stesmans, 2000)."], "quench_ps": 13.8, "partly_crystallised": false, "density_g_cm3": 5.715, "optical_permittivity_zz": 4.388, "gap_ev": {"r2scan": 4.125, "hse06": 5.199, "dielectric_dependent_pbe0": 5.76, "dielectric_dependent_pbe0_with_vibrations": 5.445}, "cations": {"Ta": {"anions_around": 6.0, "median_bond_angstrom": 1.986}, "Zr": {"anions_around": 6.583, "median_bond_angstrom": 2.125}}, "largest_force_left_ev_angstrom": 0.042, "structure_from_learned_potential": {"lattice_angstrom": [[10.846, 0.0, 0.0], [0.0, 10.846, 0.0], [0.0, 0.0, 10.846]], "sites_fractional": [["O", 0.7133, 0.8191, 0.7803], ["Ta", 0.7731, 0.6642, 0.7072], ["O", 0.7311, 0.0802, 0.6902], ["Zr", 0.5017, 0.2664, 0.4194], ["O", 0.928, 0.1887, 0.2015], ["O", 0.3252, 0.5756, 0.2383], ["O", 0.0597, 0.3872, 0.4549], ["Zr", 0.5346, 0.3299, 0.7324], ["Zr", 0.2837, 0.8982, 0.9533], ["Zr", 0.0827, 0.6451, 0.9968], ["O", 0.0961, 0.5812, 0.6852], ["O", 0.1023, 0.17, 0.7694], ["O", 0.1746, 0.9766, 0.0831], ["Ta", 0.4653, 0.6281, 0.5579], ["O", 0.6312, 0.1238, 0.4486], ["O", 0.6723, 0.9997, 0.9465], ["O", 0.1323, 0.8726, 0.5759], ["Zr", 0.8415, 0.7914, 0.4141], ["O", 0.4163, 0.102, 0.3511], ["Zr", 0.5816, 0.9743, 0.7555], ["O", 0.2611, 0.2282, 0.0944], ["O", 0.5783, 0.2925, 0.9102], ["O", 0.888, 0.0825, 0.9239], ["O", 0.8283, 0.461, 0.2609], ["O", 0.1423, 0.1723, 0.3408], ["Zr", 0.9892, 0.4235, 0.6444], ["O", 0.7062, 0.9013, 0.4263], ["O", 0.515, 0.4901, 0.4679], ["Zr", 0.836, 0.8787, 0.9296], ["O", 0.1978, 0.9355, 0.3104], ["Zr", 0.7204, 0.4657, 0.4296], ["Zr", 0.5601, 0.8971, 0.0548], ["Zr", 0.2751, 0.0827, 0.2135], ["O", 0.6597, 0.1576, 0.1442], ["O", 0.4402, 0.7441, 0.4208], ["O", 0.9316, 0.0831, 0.5418], ["O", 0.919, 0.5691, 0.0492], ["Zr", 0.0387, 0.8681, 0.1842], ["O", 0.8063, 0.3002, 0.0144], ["Ta", 0.7781, 0.1768, 0.5414], ["O", 0.4718, 0.1414, 0.7631], ["O", 0.9571, 0.9155, 0.7711], ["Ta", 0.4301, 0.711, 0.2387], ["O", 0.3946, 0.2748, 0.5791], ["O", 0.5236, 0.8819, 0.2433], ["Zr", 0.0603, 0.7694, 0.7025], ["O", 0.9068, 0.6747, 0.8243], ["O", 0.1781, 0.7733, 0.8599], ["O", 0.3352, 0.3399, 0.3321], ["Zr", 0.8369, 0.4603, 0.9228], ["O", 0.7314, 0.6417, 0.3702], ["O", 0.8619, 0.9616, 0.1239], ["O", 0.5694, 0.6334, 0.2016], ["O", 0.1012, 0.421, 0.1841], ["Zr", 0.9713, 0.345, 0.2869], ["O", 0.4196, 0.0442, 0.0756], ["Zr", 0.7672, 0.6313, 0.1697], ["O", 0.3878, 0.7879, 0.0799], ["O", 0.8707, 0.271, 0.6735], ["O", 0.8931, 0.747, 0.5896], ["O", 0.2281, 0.5271, 0.9444], ["Zr", 0.4138, 0.2012, 0.9697], ["O", 0.8366, 0.5185, 0.5779], ["O", 0.3162, 0.6516, 0.6422], ["O", 0.9073, 0.7333, 0.243], ["O", 0.3347, 0.3181, 0.8298], ["Ta", 0.8189, 0.1266, 0.085], ["O", 0.454, 0.4937, 0.7147], ["O", 0.9871, 0.42, 0.828], ["Zr", 0.9382, 0.1002, 0.7504], ["O", 0.1456, 0.7188, 0.1441], ["Zr", 0.2802, 0.4157, 0.1569], ["Zr", 0.2633, 0.5057, 0.7611], ["O", 0.4655, 0.8895, 0.883], ["O", 0.6439, 0.3183, 0.5736], ["Zr", 0.2184, 0.2906, 0.4675], ["O", 0.9878, 0.8124, 0.0068], ["O", 0.2193, 0.1212, 0.5645], ["O", 0.5014, 0.931, 0.5995], ["O", 0.6898, 0.5083, 0.0443], ["O", 0.9655, 0.9228, 0.3577], ["Zr", 0.0999, 0.0045, 0.4549], ["O", 0.8328, 0.2995, 0.4275], ["O", 0.2841, 0.0685, 0.8633], ["O", 0.6116, 0.3575, 0.3007], ["Zr", 0.5338, 0.9543, 0.4203], ["Zr", 0.6335, 0.3477, 0.1088], ["Ta", 0.27, 0.1822, 0.7255], ["O", 0.7102, 0.7771, 0.0478], ["O", 0.7163, 0.5176, 0.7878], ["O", 0.1878, 0.3581, 0.654], ["O", 0.6185, 0.6794, 0.6126], ["O", 0.4493, 0.3552, 0.0868]]}, "structure_after_r2scan": {"lattice_angstrom": [[10.46, 0.062, -0.158], [0.062, 11.006, 0.181], [-0.158, 0.181, 10.816]], "sites_fractional": [["O", 0.7249, 0.8434, 0.7723], ["Ta", 0.7701, 0.6812, 0.7075], ["O", 0.7122, 0.093, 0.6949], ["Zr", 0.4911, 0.2541, 0.4283], ["O", 0.8622, 0.1887, 0.2147], ["O", 0.3674, 0.5466, 0.2234], ["O", 0.0537, 0.4161, 0.4521], ["Zr", 0.53, 0.3384, 0.7311], ["Zr", 0.2871, 0.8849, 0.9231], ["Zr", 0.1027, 0.636, 0.0349], ["O", 0.0854, 0.5802, 0.6806], ["O", 0.1365, 0.1816, 0.8354], ["O", 0.1877, 0.9594, 0.0634], ["Ta", 0.4499, 0.6385, 0.5636], ["O", 0.6366, 0.1142, 0.4435], ["O", 0.6846, 0.9947, 0.9676], ["O", 0.136, 0.8743, 0.5649], ["Zr", 0.8406, 0.7891, 0.4055], ["O", 0.4079, 0.1024, 0.3539], ["Zr", 0.5747, 0.9726, 0.7529], ["O", 0.3022, 0.2118, 0.1042], ["O", 0.6111, 0.3118, 0.891], ["O", 0.8891, 0.0948, 0.9033], ["O", 0.8088, 0.4513, 0.2547], ["O", 0.0929, 0.1944, 0.3678], ["Zr", 0.9782, 0.4298, 0.6383], ["O", 0.6881, 0.8862, 0.3751], ["O", 0.5161, 0.5048, 0.4817], ["Zr", 0.8595, 0.8816, 0.9234], ["O", 0.1882, 0.9613, 0.3023], ["Zr", 0.7108, 0.4656, 0.4352], ["Zr", 0.5612, 0.8602, 0.0525], ["Zr", 0.3146, 0.0429, 0.1846], ["O", 0.6279, 0.171, 0.1048], ["O", 0.4128, 0.7387, 0.411], ["O", 0.9183, 0.0624, 0.5503], ["O", 0.9269, 0.5669, 0.0527], ["Zr", 0.0478, 0.8742, 0.1892], ["O", 0.8211, 0.3042, 0.0204], ["Ta", 0.7749, 0.1713, 0.5515], ["O", 0.4747, 0.1407, 0.7917], ["O", 0.9962, 0.92, 0.7819], ["Ta", 0.3901, 0.7093, 0.2286], ["O", 0.3838, 0.2546, 0.5892], ["O", 0.4513, 0.905, 0.2334], ["Zr", 0.0756, 0.7653, 0.6971], ["O", 0.9076, 0.6954, 0.8235], ["O", 0.1864, 0.7333, 0.8661], ["O", 0.3256, 0.3351, 0.3464], ["Zr", 0.8302, 0.4667, 0.9245], ["O", 0.7348, 0.6363, 0.3641], ["O", 0.8939, 0.9761, 0.107], ["O", 0.5687, 0.7054, 0.1872], ["O", 0.1015, 0.4048, 0.1866], ["Zr", 0.9636, 0.3267, 0.2889], ["O", 0.4264, 0.0239, 0.0262], ["Zr", 0.7677, 0.635, 0.168], ["O", 0.3786, 0.7717, 0.0568], ["O", 0.8975, 0.2579, 0.6747], ["O", 0.8934, 0.7536, 0.5856], ["O", 0.2294, 0.5056, 0.9709], ["Zr", 0.4678, 0.2083, 0.9819], ["O", 0.8169, 0.5292, 0.5879], ["O", 0.2987, 0.6673, 0.6517], ["O", 0.9201, 0.7324, 0.2442], ["O", 0.3509, 0.3152, 0.8383], ["Ta", 0.8027, 0.1244, 0.0574], ["O", 0.4385, 0.5004, 0.7112], ["O", 0.9742, 0.4292, 0.8242], ["Zr", 0.9891, 0.1059, 0.7505], ["O", 0.1841, 0.7179, 0.1868], ["Zr", 0.2883, 0.393, 0.1506], ["Zr", 0.2523, 0.5086, 0.7746], ["O", 0.4845, 0.8568, 0.8751], ["O", 0.6357, 0.3114, 0.5741], ["Zr", 0.1988, 0.3012, 0.4809], ["O", 0.0092, 0.7976, 0.0185], ["O", 0.164, 0.1376, 0.5961], ["O", 0.4919, 0.9437, 0.5925], ["O", 0.6827, 0.515, 0.0517], ["O", 0.9575, 0.9266, 0.3531], ["Zr", 0.0879, 0.0142, 0.4549], ["O", 0.8346, 0.3095, 0.4458], ["O", 0.2839, 0.0024, 0.7778], ["O", 0.5991, 0.3533, 0.3178], ["Zr", 0.5219, 0.9519, 0.4129], ["Zr", 0.6628, 0.3559, 0.141], ["Ta", 0.282, 0.1734, 0.7381], ["O", 0.7368, 0.7729, 0.0328], ["O", 0.7061, 0.5442, 0.794], ["O", 0.1829, 0.3679, 0.6643], ["O", 0.5995, 0.7088, 0.6178], ["O", 0.4746, 0.3641, 0.0861]]}, "run_times": ["r²SCAN and HSE06 on the channel in our DFT code, 2 runs (3 to 12 atoms): 22 to 28 s each on 16 vCPUs (AMD EPYC, Intel Xeon).", "melt, quench and vibrations of the glass with PET-MAD, 6 runs (93 atoms): 1,764 to 1,951 s each on 4 vCPUs (AMD EPYC).", "r²SCAN relaxation of the glass in our DFT code, 6 runs (93 atoms): 109 to 373 s each on 16 vCPUs (AMD EPYC, Intel Xeon).", "levels of the glass in our DFT code, once with HSE06 and twice with dielectric-dependent PBE0, 6 runs (93 atoms): 173 to 375 s each on 16 vCPUs (AMD EPYC).", "melt and quench of the film with PET-MAD, 16 runs (136 atoms): 1,076 to 2,406 s each on 4 vCPUs (AMD EPYC, Intel Xeon).", "relaxation of the sheet on the film with PET-MAD and D3, 16 runs (172 atoms): 397 to 988 s each on 4 vCPUs (AMD EPYC).", "r²SCAN+rVV10 relaxation of the stack in our DFT code, 16 runs (172 atoms): 67 to 182 s each on 16 vCPUs (AMD EPYC, Intel Xeon)."]}